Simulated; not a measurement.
{"formula": "Sr3Ga2O6", "space_group": "I4/mmm", "property": "point defect", "of": {"defect": "Sm on Sr's site", "site": ["Sr", "2a", 0, 0, 0]}, "method": {"name": "HSE06 supercell at one k-point, with the atoms held where r²SCAN left them after a search in PBEsol, and corrected for its size, with the 4f electrons of Sm held in the core, as many as Sm³⁺ has", "program": "VASP 6.6.1, with our DFT code for the band gap and the permittivities, and pydefect 0.10.1 for the correction", "known_error": "This sort of defect wasn't checked systematically, but donors' levels deeper than 0.1 eV were 0.3 eV from measured ones on average, and anion vacancies' 0.5 eV; any level at which the 4f shell of Sm gains or loses an electron is missing, and so is any charge that needs one."}, "notes": ["Only the nearest neighbours are listed, so longer bonds may be left out.", "The remaining notes are on the crystal's structure and ground state.", "The gap in r²SCAN is typically 20 to 30% too narrow, by our tests."], "caution": "Some of these results are doubtful; see the notes after them.", "values": {"host_band_gap_eV": 2.85, "stable_charges": [1, 0], "transition_levels": [{"charges": "+1/0", "above_valence_band_eV": 2.83, "below_conduction_band_eV": 0.02, "kind": "shallow donor"}]}, "structure": {"cell": {"a": 3.851, "c": 20.169}, "sites": [["Sr", "2a", 0, 0, 0], ["Sr", "4e", 0, 0, 0.1816], ["Ga", "4e", 0, 0, 0.3962], ["O", "4e", 0, 0, 0.3037], ["O", "8g", 0, 0.5, 0.0845]], "relaxed_in": "r²SCAN", "starting_structure": "a calculated one from the Open Quantum Materials Database"}, "ground_state": {"method": "r²SCAN", "program": "our DFT code", "energy_above_hull_meV_per_atom": 16, "magnetic_order": "none"}, "notes_on_the_results": {"notes": ["Charges from +1 to −1 were calculated, in a supercell of 99 atoms whose images lie 11.6 Å apart. There, at one mean-value k-point, away from Γ, VASP relaxed ten defect structures with PBEsol, and then, with r²SCAN, the best at each charge that the defect held. A relaxation stops, often at its first step in the second functional, once it is predicted to gain under 4 meV more in the first or 8 meV in the second, and that gain is counted. One that runs out of steps may have up to 50 meV left. The size correction (after Kumagai and Oba) uses a static permittivity of 11.2 to 17.3 by axis. Of two sites it is on the one that is lowest at a charge of +1, by 0.63 eV in PBEsol. Its other charges were started only there, and on another site its levels may differ.", "VASP then ran HSE06 on two of the defect's structures and on the perfect cell, with the atoms held. Those are the states that were stable in r²SCAN or might become so, and the hybrid hasn't tested any other charge. The valence-band top is the perfect cell's highest level, moved by r²SCAN's step from its k-point to the true top, and the gap of 2.8 eV is HSE06's by our DFT code.", "As the Fermi level rises through the gap, the defect's charge goes from +1 to 0. (+1/0) is shallow: no deeper state of its electron was found, and a hydrogen-like model with a calculated band mass of 0.39 free-electron masses binds it by roughly 0.024 eV. No negative state was found to be stable in the gap.", "Counting from the valence-band top, the study from r²SCAN's energies, in the same gap, has (+1/0) shallow, about 0.024 eV from the conduction-band bottom by a hydrogen-like model.", "At a charge of +1, it has 8 O at 2.45 Å, where Sr had 8 O at 2.57 Å.", "In HSE06 some of the charge is in a band at a charge of 0, so that state is left out.", "The 4f electrons of Sm are held in the core, so any band edge, level or trapping that they would bring is left out. At a charge of −1 the extra electrons spread widely from each of the search's usual starting structures that settled in PBEsol, whose conduction band lies too low. So three distorted starting structures were relaxed again at a k-point where that band lies 0.78 eV higher. None gave a settled structure with those electrons localised in the gap. A DX centre isn't ruled out.", "These further numbers aren't settled. A state at a charge of 0 isn't counted, since some of the charge is in a band. If it is counted, then by HSE06's own states, at +1 and 0, (+1/0) lies 0.13 eV inside the conduction band. The energy of so spread an electron depends on the cell. At its one k-point, the perfect crystal's lowest empty level lies 0.38 eV above the conduction-band bottom, and the electron gains up to 0.10 eV by exchange with itself.", "A shallow level's depth isn't the hybrid's own, since the model takes its mass and permittivity from the study in r²SCAN. HSE06 often makes so wide a gap too narrow, by a few tenths of an eV or, in the widest, by over 2 eV, so levels may lie further from one edge or both than is given, and one just inside the true gap may be missed."]}, "run_times": {"this_property": ["Our DFT code, r²SCAN single point (11 atoms, 72 k-points): 7 s on 4 vCPUs (AMD EPYC).", "Our DFT code, HSE06 single point with band energies (11 atoms, 72 k-points, bands at 1 k-point): 27 s on 16 vCPUs (AMD EPYC).", "Our DFT code, r²SCAN single point with band energies (11 atoms, 144 k-points, bands at 4 k-points): 6 s on 4 vCPUs (AMD EPYC).", "Our DFT code, r²SCAN DFPT Γ-point phonons, permittivity and Born charges with their ground state (11 atoms, 100 k-points, further k-points of its own for the field's response): 22 s on 16 vCPUs (AMD EPYC).", "pydefect, finite-size charge corrections, 10 runs: 2 to 3 s each on 4 vCPUs, summing to 23 s.", "Its runs, timed or not, include those on the perfect crystal, and the semilocal search for the defect's structures."]}}